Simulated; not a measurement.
{"formula": "Ti5Ge3", "space_group": "P6_3/mcm", "property": "a calculation that gave no result", "of": {"calculation": "a search for hops in a learned potential", "settings": {"ion": "Ti", "by": "vacancy"}}, "method": {"name": "a search for hops in a learned potential, for the crystal as relaxed in r²SCAN", "program": "UPET 0.3.1, and the DFT code"}, "structure": {"cell": {"a": 7.55, "c": 5.194}, "sites": [["Ti", "4d", "1/3", "2/3", 0], ["Ti", "6g", 0.251, 0, 0.25], ["Ge", "6g", 0.6109, 0, 0.25]], "relaxed_in": "r²SCAN", "starting_structure": "a measured one from the Crystallography Open Database"}, "ground_state": {"method": "r²SCAN", "program": "dft", "energy_above_hull_meV_per_atom": 0, "magnetic_order": "none"}, "notes_on_the_results": {"notes": ["No barrier is given for Ti by vacancies in all three directions, since the lowest path that was found between Ti's own sites needs a hop of 3.16 Å, while Ge's lie 2.58 Å from them, so that a cycle of jumps through those, which isn't tried, may be lower. So DFT had no sound path to calculate. The search ran in the learned potential PET-MAD, in a supercell of 48 atoms that repeats every 9.2 Å, with the crystal's lattice held. The vacancy and its saddles were then relaxed again in a cell of 288 atoms (16.0 Å), whose energies are given. The vacancy is lowest at Ti1. It is 0.45 eV higher at Ti2. Energies are counted from the vacancy's lowest form. The vacancy's lowest hops are one from Ti1 to Ti1, of 2.60 Å along c, with its saddle at 1.35 eV; one from Ti2 to Ti2, of 3.28 Å along ⟨1 −1 0⟩, at 2.23 eV; one from Ti2 to Ti2, of 3.21 Å along ⟨102⟩, at 2.35 eV; one from Ti1 to Ti2, of 3.16 Å, at 2.84 eV. Of 6 candidate hops, 4 were followed to a saddle. As the potential relaxes them, without DFT, the hops that it followed to a saddle cross the crystal in all three directions at 2.84 eV, which fails a check and may be far off. That figure doesn't count as a value. Every barrier, place, length and energy here, but the perfect crystal's, comes from structures that the learned potential relaxed and DFT didn't. In the supercell the potential has 1.36 eV for the saddle that limits its own easiest path, and on the same structures, with no atom moved, a second potential, PET-OMat, has 1.68 eV."]}, "run_times": {"this_calculation": ["The learned potential PET-MAD, relaxations and nudged elastic bands for a vacancy's hops, then single points of the smaller cell in PET-OMat (47 atoms, at least 4 paths, minima and saddles relaxed again with 287 atoms): 1.7 min on 16 vCPUs (AMD EPYC)."]}}